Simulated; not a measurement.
{"formula": "CeCuNpS4", "space_group": "P2_1/m", "property": "electric field gradients and quadrupole couplings", "method": {"name": "r²SCAN", "program": "dft", "known_error": "In our tests on 74 crystals, none a known magnet or with a U, 83 quadrupole couplings lay typically 10% from the measured ones, but small ones can be far off, and in four salts with nearly degenerate d orbitals Fe's Mössbauer splittings were mostly 1.6 to 3 times too large."}, "notes": ["The gradients are for atoms at rest. Vzz is the tensor's principal value of largest size. A coupling is the size of eQVzz/h, for the isotope's tabulated quadrupole moment Q (Stone, IAEA, INDC(NDS)-0833, 2021). A site's number counts its element's sites in the structure's order.", "Spin–orbit coupling is left out, which can move the gradients at and beside Ce and Np. In our tests it moved some heavy elements' by next to nothing, and Bi's in Bi₂Se₃ by over half.", "The gradients are those of the magnetic state, whose order, uneven filling of the orbitals or slight distortion can give a site a gradient or an asymmetry that the structure's symmetry forbids. Where it makes a site's atoms differ, the largest is given. An NQR line leaves out the hyperfine field of that order, which would split it.", "The remaining notes are on the crystal's structure and ground state.", "r²SCAN leaves the 4f electron of trivalent Ce at the Fermi level, which can make an insulator a metal. A partly filled 4f shell has several states in r²SCAN, and a calculation can end in one that is up to 0.1 eV per atom above the lowest.", "A partly filled 5f shell has several states in r²SCAN, and a calculation can end in one that is up to 0.1 eV per atom above the lowest, with another gap and another ranking of the magnetic orders.", "The ground state's moments on neptunium are the spins alone, without the orbital moments that spin–orbit coupling brings. The real moments on neptunium, and their order, may be quite different, or they may vanish.", "r²SCAN puts the filled 5f levels of neptunium too high and the empty ones too low, which can close a gap.", "r²SCAN can give a metal moments that are too large, or that the real one lacks, and can choose the wrong order."], "caution": "Some of these results are doubtful; see the notes after them.", "values": {"sites": {"Ce": {"Vzz_1e21_V_per_m2": null}, "Cu": {"Vzz_1e21_V_per_m2": 3.51, "asymmetry": 0.91, "Vzz_axis": "along b", "isotope": "63Cu", "quadrupole_coupling_size_MHz": 18.7, "highest_NQR_line_MHz": 10.5}, "Np": {"Vzz_1e21_V_per_m2": null}, "S1": {"Vzz_1e21_V_per_m2": 3.35, "asymmetry": 0.71, "isotope": "33S", "quadrupole_coupling_size_MHz": 5.62, "highest_NQR_line_MHz": 3.04}, "S2": {"Vzz_1e21_V_per_m2": 3.52, "asymmetry": 0.87, "isotope": "33S", "quadrupole_coupling_size_MHz": 5.91, "highest_NQR_line_MHz": 3.31}, "S3": {"Vzz_1e21_V_per_m2": 9.04, "asymmetry": 0.24, "isotope": "33S", "quadrupole_coupling_size_MHz": 15.2, "highest_NQR_line_MHz": 7.66}}}, "structure": {"cell": {"a": 6.677, "b": 5.772, "c": 8, "beta": 107.25}, "sites": [["Ce", "2e", 0.2683, 0.25, 0.0686], ["Cu", "2e", 0.7561, 0.25, 0.6884], ["Np", "2e", 0.2525, 0.25, 0.5646], ["S", "2e", 0.5723, 0.25, 0.4005], ["S", "2e", 0.57, 0.25, 0.8845], ["S", "4f", 0.0139, 0.5131, 0.7518]], "relaxed_in": "r²SCAN", "starting_structure": "a calculated one from the Alexandria database"}, "ground_state": {"method": "r²SCAN", "program": "dft", "energy_above_hull_meV_per_atom": 58, "magnetic_order": "antiferromagnetic", "kind_of_order_is_decided_in_this_method": false}, "notes_on_the_results": {"notes": ["In 10²¹ V/m², Vzz comes out as −4.6 (asymmetry 0.42) at Ce and +18.3 (asymmetry 0.82) at Np. That isn't given as a value, since the f shell may be partly filled, and this calculation can't be relied on for which of its orbitals are filled.", "At S1, S2 and S3, a coarser mesh of k-points may change the gradient by up to a quarter, or by 0.04 × 10²¹ V/m² where it is small.", "Where the asymmetry is near 1, Vzz's sign and axis say little.", "The remaining notes are on the crystal's structure and ground state.", "The magnetic order is undecided, since the lowest states are too close to rank with confidence.", "In its magnetic order, a distortion strains the crystal by up to 0.3% and shifts atoms by up to 0.02 Å, which is averaged out in the structure that is given.", "Spin–orbit coupling takes the ground state's density of states at the Fermi level from 0.31 to 0.17 per eV per atom."]}, "run_times": {"this_property": ["r²SCAN single point with electric field gradients, with its SCF unconverged, 4 runs (28 atoms, spin-polarised): from 5.5 min (90 k-points) to 23 min (192 k-points) on 16 vCPUs (AMD EPYC), summing to 52 min.", "r²SCAN single point with electric field gradients, 2 runs (28 atoms, spin-polarised): 22 min (90 k-points) and 75 min (192 k-points) on 32 vCPUs.", "r²SCAN single point, with its SCF unconverged (28 atoms, 168 k-points, spin-polarised): 11 min on 16 vCPUs (AMD EPYC).", "r²SCAN single point (28 atoms, 168 k-points, spin-polarised): 88 min on 32 vCPUs (Intel Xeon).", "Together these used 115 vCPU-hours."]}}